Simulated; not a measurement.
{"formula": "RbAgCdBr4", "space_group": "P2_1/m", "property": "refractive index and optical absorption", "method": {"name": "r²SCAN+rVV10 by independent particles, moved to HSE06's gap, without excitons, local fields, phonons or spin–orbit coupling", "program": "dft", "known_error": "In our tests on 54 crystals with direct gaps over 1.2 eV, it missed the refractive index measured below the gap by 3% on average, while Abbe numbers were about a quarter too high, and absorption near the edge was often only half the measured."}, "notes": ["The onsets share the error of HSE06's gap. In our tests on 80 compounds of Cu or Ag, HSE06 missed the measured gap by 0.35 eV on average, and was usually too narrow.", "The remaining notes are on the crystal's structure and ground state.", "r²SCAN+rVV10 puts Cu's and Ag's filled d levels too high, so such a compound's gap is typically 1 to 2 eV too narrow, and can close."], "structure": {"cell": {"a": 6.807, "b": 7.443, "c": 8.947, "beta": 102.83}, "sites": [["Rb", "2e", 0.2139, 0.25, 0.0508], ["Ag", "2e", 0.296, 0.25, 0.6357], ["Cd", "2e", 0.7973, 0.25, 0.641], ["Br", "2e", 0.4921, 0.25, 0.4121], ["Br", "2e", 0.6351, 0.25, 0.8896], ["Br", "4f", 0.058, -0.0114, 0.7179]], "relaxed_in": "r²SCAN+rVV10", "starting_structure": "a calculated one from the Alexandria database"}, "values": {"refractive_index_at_long_wavelengths": 1.86, "electronic_permittivity": 3.47, "refractive_index_at_589_nm": 1.91, "refractive_index_at_589_nm_by_polarisation": {"along b": 1.89, "at 3° from c": 1.9, "nearly perpendicular to the bc plane": 1.94}, "birefringence_at_long_wavelengths": 0.048, "birefringence_at_589_nm": 0.048, "abbe_number": 25, "onset_of_direct_absorption_at_1_per_μm_eV": 3.7, "onset_above_band_gap_eV": 0.18, "onset_of_direct_absorption_at_10_per_μm_eV": 4.78, "direct_absorption_at_589_nm_per_μm": 0, "efficiency_of_an_ideal_solar_cell_0.5_μm_thick_by_direct_absorption_percent": 0.5}, "ground_state": {"method": "r²SCAN+rVV10", "program": "dft", "energy_above_hull_meV_per_atom": 72, "magnetic_order": "none"}, "notes_on_the_results": {"notes": ["Every transition is moved up by 0.79 eV, which makes the least direct gap 3.56 eV, as in HSE06. The band gap in HSE06 is 3.52 eV, and without phonons nothing is absorbed between the two.", "The transition across r²SCAN+rVV10's least direct gap, at Γ, is forbidden or nearly so: its Kane energy 2|p|²/m is under 0.01 eV. The first transition at that point whose mean Kane energy is 1 eV or more lies 0.06 eV higher.", "Some polarisation reaches 1 per μm at 3.63 eV, and at 4.10 eV all of them do, a spread of 0.47 eV. The first polarisation lies along b and the last nearly perpendicular to the bc plane, 90° apart.", "Up to 11 eV, the mean ε₂, smoothed by 0.1 eV, has peaks of 2.2 at 5.9 eV and 5.7 at 8.3 eV."]}, "run_times": {"this_property": ["HSE06 single point with band energies (14 atoms, 24 k-points, bands at 5 k-points): 34 s on 16 vCPUs (Intel Xeon).", "r²SCAN+rVV10 single point with independent-particle optics (14 atoms, 40 k-points, 153 bands, k·p interpolation between the k-points): 97 s on 4 vCPUs (Intel Xeon).", "r²SCAN+rVV10 single point with independent-particle optics (14 atoms, 40 k-points, 1 k-point for the optics, 32 empty bands): 53 s on 4 vCPUs (Intel Xeon).", "Together these used 19 vCPU-minutes."]}}